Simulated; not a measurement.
{"formula": "MnAl2Se3S", "space_group": "P1", "property": "refractive index and optical absorption", "method": {"name": "r²SCAN by independent particles, moved to HSE06's gap, without excitons, local fields, phonons or spin–orbit coupling", "program": "dft", "known_error": "We have no test on magnets, and in our tests on 54 other crystals with direct gaps over 1.2 eV, it missed the refractive index measured below the gap by 3% on average."}, "notes": ["In a magnet one shift for all transitions is crude, and those within an ion's own shell, which colour many such crystals, are missing.", "The onsets share the error of HSE06's gap. In our tests on eight chalcogenides of divalent manganese, HSE06 missed the measured gap by 0.3 eV on average, and was about 1 eV too narrow in the one oxide.", "The remaining notes are on the crystal's structure and ground state.", "r²SCAN can choose the wrong magnetic order, or give one to a crystal that really has none."], "caution": "The crystal's structure or ground state is in some doubt; see the notes after the results.", "structure": {"cell": {"a": 5.628, "b": 5.679, "c": 6.631, "alpha": 115.28, "beta": 114.29, "gamma": 90.54}, "sites": [["Mn", "1a", 0, 0, 0], ["Al", "1a", 0.2418, 0.7312, 0.4868], ["Al", "1a", 0.4846, 0.4861, 0.9951], ["Se", "1a", 0.1123, 0.5899, 0.7261], ["Se", "1a", 0.6003, 0.1188, 0.7272], ["Se", "1a", 0.8598, 0.8613, 0.2601], ["S", "1a", 0.3692, 0.389, 0.2463]], "relaxed_in": "r²SCAN", "starting_structure": "a calculated one from the Open Quantum Materials Database"}, "values": {"refractive_index_at_long_wavelengths": 2.26, "electronic_permittivity": 5.12, "refractive_index_at_589_nm": 2.36, "refractive_index_at_589_nm_by_polarisation": {"at 13° from c": 2.34, "at 41° from a": 2.36, "at 30° from b": 2.37}, "birefringence_at_long_wavelengths": 0.022, "birefringence_at_589_nm": 0.026, "abbe_number": 18, "onset_of_direct_absorption_at_1_per_μm_eV": 3.59, "onset_above_band_gap_eV": 0.1, "onset_of_direct_absorption_at_10_per_μm_eV": 4.02, "direct_absorption_at_589_nm_per_μm": 0, "efficiency_of_an_ideal_solar_cell_0.5_μm_thick_by_direct_absorption_percent": 0.9}, "ground_state": {"method": "r²SCAN", "program": "dft", "energy_above_hull_meV_per_atom": 3, "magnetic_order": "antiferromagnetic"}, "notes_on_the_results": {"notes": ["Every transition is moved up by 0.77 eV, which makes the least direct gap 3.51 eV, as in HSE06. The band gap in HSE06 is 3.49 eV, and without phonons nothing is absorbed between the two.", "The transition across r²SCAN's least direct gap is weak: its Kane energy 2|p|²/m is 0.05 eV, as a mean over polarisations. The first transition at that point whose mean Kane energy is 1 eV or more lies 0.30 eV higher.", "The polarisations' onsets lie close together: their spread, from where one reaches 1 per μm to where all do, is 0.06 eV.", "Up to 11 eV, the mean ε₂, smoothed, has a peak of 9.0 at 7.3 eV.", "The remaining notes are on the crystal's structure and ground state.", "Without a U, the gap in r²SCAN of a compound with moments on an open d shell can be several times too narrow."]}, "run_times": {"this_property": ["HSE06 single point with band energies (14 atoms, 24 k-points, bands at 7 k-points, spin-polarised): 80 s on 16 vCPUs (AMD EPYC).", "r²SCAN single point with independent-particle optics, 2 runs (14 atoms, 140 k-points, spin-polarised): 2.0 min (1 k-point for the optics, 38 empty bands) and 22 min (73 empty bands) on 16 vCPUs (AMD EPYC).", "Together these used 6.9 vCPU-hours."]}}